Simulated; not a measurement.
{"material": "amorphous SiO₂/largely crystalline HfO₂ with an oxide layer of Sn, at 10.9×10¹⁴ cations/cm²", "family": "thinner and thicker dipole layers between amorphous silica and largely crystalline hafnia", "design": {"dopant": "Sn", "codopant": null, "share": 50, "cations": 12}, "added_cations_1e14_per_cm2": {"Sn": 10.88}, "method": "Learned potentials made this structure. NEP89 quenched the two films, and PET-MAD relaxed them, and then, with every mass set to 25 u, melted the middle of the stack at 5000 K, held it at 3200 K for 4.5 ps, cooled it to 1400 K in 9 ps and then to 100 K, and relaxed it. r²SCAN at 500 eV (PAW, Γ point, dipole correction) then relaxed it for up to 12 steps, towards 0.12 eV/Å. Atoms tagged 0 stayed where the potentials put them, and those tagged 2 moved as one body. The undoped stacks' and crystalline oxides' values were calculated beforehand in the DFT code, with the same PAW files. A threshold shift is the vacuum step of a blank, which is the same stack with a layer of HfO₂, less this stack's. The blank's layer has as many cations as this one. What HSE06 adds to the blank is taken from a blank with eight. No cell was tested for whether bonds still join the silica to the hafnia.", "check_against_measurements": "At this dose the method failed its check. With La, Al and Y, mean shifts from the blank were 0.37 V off, where predicting no shift gives 0.29, though the three came out in the measured order. From the stack with no layer, which wasn't the check's zero, they were 0.20 V off. The measured values were interpolated or scaled from other doses, and the other elements and quantities are unchecked at this one. No measured shift was compared for Sn.", "limits": "There is no silicon channel, gate metal or fixed charge, and the layer was put at the interface by hand. The potentials have no explicit long-range electrostatics. PET-MAD's energies favour large dipoles more than r²SCAN's do, so it probably exaggerates differences between layers. The slab's free faces can set its gap. The melt's height is fixed by an assumed volume for each oxide, which the added thickness mostly repeats.", "note": "This is one small glass. Its step scatters from glass to glass by 0.6 to 1.2 V, depending on the layer, so only the mean of many is a prediction. A state's shares are as the DFT code divides it among the atoms, and another division would give other shares.", "zero_of_the_shifts": "The blank only adds HfO₂ to HfO₂, which should shift nothing, yet its vacuum step lies 0.41 ± 0.05 V from that of the stack with no layer, for an unknown cause. So the zero of these shifts is unsure by about that much, and those from the blank were mostly more negative than the measured ones.", "threshold_shift_of_all_cells_V": {"mean": 0.073, "standard_error": 0.07, "cells": 122, "mean_from_the_stack_with_no_layer": 0.473}, "r2SCAN": {"vacuum_step_hafnia_less_silica_eV": -1.9, "slab_gap_eV": 2.325, "highest_filled_state_shares": {"Si": 0.03, "O": 0.97, "Hf": 0.0, "Sn": 0.0}, "lowest_empty_state_shares": {"Si": 0.01, "O": 0.6, "Hf": 0.03, "Sn": 0.36}, "threshold_shift_V": 0.213, "largest_force_left_eV_per_angstrom": 0.113, "dopants": {"Sn": {"effective_coordination_number": 5.25, "oxygen_bond_angstrom": 2.049, "share_of_its_oxygens_on_Si": 0.15, "share_of_its_oxygens_on_Hf": 0.56}}, "Si_O_Si_bridges": 45, "oxygens_on_one_Si": 6, "O_O_bonds": 0}, "structure_from_the_learned_potentials": {"cell_angstrom": [10.5, 10.5, 31.0], "elements": "Si O Si O O O O O O Si O O O O Si Si O Si O Si O O O O Si O Si Si O O Si O O Si Si Si O O O Si O Si O O O Si Si Si Si O O O O O O O O O O O Si Si O O Si O O Si O O O O Hf O O O O O O O O O O O Hf Hf Hf O Hf O O O O O Hf Hf O O Hf O Hf O O O Hf O O O O Hf Hf O O Hf O O O O Hf Hf O O Hf Hf O O Hf O O Hf O O O Hf Hf O O O Hf O Hf O Hf O O O Sn Sn O Sn O O O O Sn O O O O O O O O Sn O Sn O Sn O Sn Sn O O Sn Sn Sn O O O O", "tags": "111010101100101011100001100001100000100110101101111001101110001000011100111121222112111212221112212122221211222122212111211211122111122112212222111111111111111111111111111111111111", "positions_angstrom": [[2.504, 9.726, 13.315], [9.869, 1.48, 10.282], [1.414, 8.122, 10.931], [9.895, 1.526, 6.322], [3.136, 2.948, 12.695], [2.95, 8.216, 5.6], [5.896, 2.883, 16.373], [3.954, 6.67, 9.024], [8.566, 2.479, 12.371], [5.498, 0.23, 13.246], [7.539, 0.433, 5.553], [5.524, 9.154, 5.524], [1.183, 6.618, 11.613], [8.316, 4.594, 7.965], [6.7, 9.188, 10.959], [4.426, 3.384, 8.847], [1.881, 0.71, 13.508], [7.226, 4.485, 9.145], [1.711, 1.783, 10.967], [0.412, 2.685, 6.865], [1.203, 8.597, 7.511], [1.874, 0.763, 8.489], [1.94, 2.366, 6.448], [6.929, 5.82, 10.006], [7.923, 6.422, 11.133], [10.326, 4.081, 6.3], [7.068, 9.426, 5.995], [8.041, 10.284, 8.594], [0.317, 2.795, 8.494], [5.341, 8.699, 10.229], [1.774, 2.081, 12.615], [9.375, 7.399, 7.545], [2.1, 6.208, 7.094], [9.219, 7.242, 5.928], [4.06, 9.236, 6.254], [2.875, 1.327, 7.299], [8.921, 1.572, 15.47], [3.12, 4.274, 8.519], [8.546, 5.795, 5.602], [9.19, 2.84, 10.917], [2.107, 6.205, 16.116], [1.636, 7.568, 6.321], [7.728, 8.002, 11.161], [5.764, 4.244, 8.494], [7.891, 3.37, 10.115], [4.608, 2.98, 12.013], [8.265, 1.59, 6.43], [4.115, 8.259, 9.283], [0.323, 5.537, 10.68], [4.502, 2.864, 10.39], [7.478, 10.278, 10.066], [0.289, 7.352, 5.395], [3.415, 0.221, 6.255], [9.372, 6.167, 10.492], [2.744, 8.533, 10.086], [9.588, 9.929, 8.259], [2.497, 8.645, 14.526], [5.313, 4.378, 12.302], [6.546, 9.888, 12.382], [7.849, 1.303, 8.009], [10.303, 8.498, 8.308], [2.657, 5.803, 8.568], [1.254, 5.686, 9.37], [7.112, 9.356, 7.627], [8.732, 4.411, 6.421], [4.313, 8.902, 7.805], [8.168, 8.371, 5.393], [0.868, 1.647, 9.56], [1.521, 9.132, 12.166], [0.182, 8.347, 9.888], [4.19, 2.051, 7.945], [7.878, 3.098, 5.929], [2.424, 7.038, 18.083], [2.703, 3.338, 16.663], [0.484, 3.12, 21.343], [1.019, 5.51, 18.277], [0.758, 4.283, 25.606], [3.754, 3.423, 21.753], [4.26, 4.284, 25.606], [0.759, 9.533, 25.606], [9.511, 1.874, 23.597], [4.377, 0.828, 21.861], [2.48, 6.129, 20.076], [7.76, 9.532, 25.605], [5.804, 7.382, 17.917], [0.787, 4.824, 20.253], [6.223, 2.058, 21.577], [4.261, 9.532, 25.606], [2.584, 7.53, 21.528], [6.01, 9.849, 23.786], [6.008, 1.876, 23.597], [9.511, 9.849, 23.785], [2.864, 8.677, 19.497], [7.763, 0.744, 22.017], [4.426, 10.127, 20.116], [2.509, 8.382, 25.177], [4.256, 7.092, 25.544], [6.056, 0.131, 14.793], [9.511, 3.132, 25.179], [9.957, 0.607, 19.553], [4.26, 5.717, 24.076], [7.762, 4.283, 25.607], [7.762, 7.09, 25.547], [4.261, 1.842, 25.553], [9.34, 7.386, 21.366], [2.51, 4.601, 23.788], [7.707, 0.874, 17.659], [4.357, 0.676, 18.075], [9.511, 4.596, 23.784], [6.01, 3.132, 25.18], [9.511, 8.381, 25.177], [9.466, 9.812, 16.568], [0.76, 7.09, 25.55], [4.262, 0.47, 24.081], [2.504, 7.128, 23.592], [4.568, 3.245, 18.615], [0.761, 1.842, 25.552], [2.538, 0.731, 19.988], [6.074, 7.488, 21.413], [9.24, 8.027, 17.666], [2.512, 1.88, 23.598], [6.366, 6.258, 19.645], [9.542, 1.55, 21.424], [2.51, 3.134, 25.181], [0.805, 0.655, 22.011], [5.667, 8.629, 19.531], [2.316, 2.1, 21.52], [6.011, 4.6, 23.788], [6.011, 7.125, 23.594], [4.131, 4.64, 20.246], [8.96, 8.183, 19.529], [7.726, 8.451, 21.792], [7.196, 8.538, 16.94], [7.761, 0.467, 24.079], [0.76, 5.719, 24.076], [4.28, 8.669, 21.671], [7.612, 3.667, 18.356], [7.76, 1.84, 25.548], [0.762, 0.469, 24.08], [9.462, 5.613, 20.067], [7.762, 5.716, 24.077], [9.513, 7.125, 23.594], [6.01, 8.382, 25.176], [2.511, 9.853, 23.789], [4.086, 7.85, 16.901], [8.969, 6.194, 17.146], [6.084, 1.952, 18.128], [3.663, 7.125, 15.014], [8.203, 2.987, 21.026], [4.595, 4.351, 16.773], [5.323, 7.263, 13.905], [5.437, 1.751, 12.704], [0.048, 3.03, 17.78], [5.944, 3.87, 20.722], [6.126, 5.426, 13.71], [4.089, 5.723, 18.244], [0.751, 8.304, 18.036], [7.689, 5.926, 21.896], [9.862, 4.338, 15.493], [10.422, 3.987, 11.032], [7.747, 5.838, 12.611], [7.507, 4.184, 14.67], [2.329, 3.404, 19.66], [7.667, 4.73, 20.167], [6.259, 5.701, 16.775], [2.762, 1.945, 18.19], [0.739, 8.498, 21.075], [1.058, 9.779, 19.465], [0.789, 6.02, 21.93], [7.605, 10.352, 15.926], [0.995, 4.46, 16.614], [4.346, 5.117, 14.948], [4.074, 10.004, 12.991], [9.849, 1.203, 17.462], [7.952, 4.603, 16.591], [9.267, 3.001, 14.09], [1.327, 0.572, 17.688], [4.331, 6.093, 21.812], [6.05, 1.003, 19.912], [0.642, 2.907, 13.422]]}, "structure_after_r2SCAN": {"cell_angstrom": [10.5, 10.5, 31.0], "elements": "Si O Si O O O O O O Si O O O O Si Si O Si O Si O O O O Si O Si Si O O Si O O Si Si Si O O O Si O Si O O O Si Si Si Si O O O O O O O O O O O Si Si O O Si O O Si O O O O Hf O O O O O O O O O O O Hf Hf Hf O Hf O O O O O Hf Hf O O Hf O Hf O O O Hf O O O O Hf Hf O O Hf O O O O Hf Hf O O Hf Hf O O Hf O O Hf O O O Hf Hf O O O Hf O Hf O Hf O O O Sn Sn O Sn O O O O Sn O O O O O O O O Sn O Sn O Sn O Sn Sn O O Sn Sn Sn O O O O", "tags": "111010101100101011100001100001100000100110101101111001101110001000011100111121222112111212221112212122221211222122212111211211122111122112212222111111111111111111111111111111111111", "positions_angstrom": [[2.442, 9.812, 13.269], [9.879, 1.478, 10.272], [1.401, 8.145, 10.923], [9.895, 1.526, 6.322], [3.143, 3.003, 12.693], [2.95, 8.216, 5.6], [5.828, 3.024, 16.23], [3.954, 6.67, 9.024], [8.584, 2.491, 12.338], [5.458, 0.262, 13.201], [7.539, 0.433, 5.553], [5.524, 9.154, 5.524], [1.171, 6.648, 11.629], [8.316, 4.594, 7.965], [6.681, 9.232, 10.927], [4.426, 3.384, 8.847], [1.829, 0.791, 13.492], [7.223, 4.495, 9.133], [1.71, 1.838, 10.959], [0.412, 2.685, 6.865], [1.203, 8.597, 7.511], [1.874, 0.763, 8.489], [1.94, 2.366, 6.448], [6.939, 5.848, 9.972], [7.918, 6.489, 11.08], [10.326, 4.081, 6.3], [7.068, 9.426, 5.995], [8.041, 10.284, 8.594], [0.317, 2.795, 8.494], [5.32, 8.712, 10.232], [1.766, 2.163, 12.597], [9.375, 7.399, 7.545], [2.1, 6.208, 7.094], [9.219, 7.242, 5.928], [4.06, 9.236, 6.254], [2.875, 1.327, 7.299], [8.899, 1.709, 15.374], [3.12, 4.274, 8.519], [8.546, 5.795, 5.602], [9.194, 2.849, 10.876], [2.066, 6.332, 16.002], [1.636, 7.568, 6.321], [7.754, 8.072, 11.059], [5.764, 4.244, 8.494], [7.879, 3.38, 10.107], [4.603, 3.009, 11.986], [8.265, 1.59, 6.43], [4.106, 8.261, 9.275], [0.323, 5.563, 10.682], [4.487, 2.856, 10.378], [7.434, 10.35, 10.054], [0.289, 7.352, 5.395], [3.415, 0.221, 6.255], [9.376, 6.194, 10.497], [2.737, 8.53, 10.089], [9.588, 9.929, 8.259], [2.411, 8.727, 14.473], [5.323, 4.411, 12.231], [6.506, 9.882, 12.375], [7.849, 1.303, 8.009], [10.303, 8.498, 8.308], [2.657, 5.803, 8.568], [1.266, 5.703, 9.387], [7.112, 9.356, 7.627], [8.732, 4.411, 6.421], [4.313, 8.902, 7.805], [8.168, 8.371, 5.393], [0.877, 1.658, 9.55], [1.472, 9.209, 12.119], [0.173, 8.348, 9.884], [4.19, 2.051, 7.945], [7.878, 3.098, 5.929], [2.396, 7.189, 17.95], [2.651, 3.484, 16.542], [0.45, 3.303, 21.212], [0.987, 5.662, 18.144], [0.724, 4.492, 25.466], [3.688, 3.63, 21.616], [4.226, 4.492, 25.467], [0.725, 9.741, 25.467], [9.477, 2.083, 23.457], [4.336, 1.028, 21.719], [2.448, 6.306, 19.936], [7.725, 9.74, 25.466], [5.786, 7.54, 17.765], [0.757, 4.999, 20.127], [6.187, 2.236, 21.435], [4.227, 9.741, 25.467], [2.556, 7.711, 21.389], [5.976, 10.058, 23.647], [5.974, 2.085, 23.458], [9.477, 10.058, 23.646], [2.83, 8.85, 19.358], [7.728, 0.944, 21.878], [4.391, 10.297, 19.982], [2.475, 8.59, 25.038], [4.222, 7.301, 25.404], [6.002, 0.198, 14.757], [9.476, 3.341, 25.04], [9.927, 0.774, 19.416], [4.226, 5.926, 23.937], [7.728, 4.492, 25.468], [7.728, 7.299, 25.407], [4.227, 2.051, 25.414], [9.305, 7.572, 21.228], [2.475, 4.81, 23.648], [7.655, 1.023, 17.534], [4.311, 0.838, 17.921], [9.476, 4.805, 23.644], [5.976, 3.341, 25.04], [9.476, 8.59, 25.038], [9.451, 9.961, 16.468], [0.726, 7.299, 25.411], [4.227, 0.679, 23.941], [2.47, 7.336, 23.453], [4.533, 3.402, 18.491], [0.726, 2.05, 25.413], [2.501, 0.884, 19.854], [6.041, 7.67, 21.269], [9.237, 8.155, 17.532], [2.478, 2.088, 23.459], [6.355, 6.435, 19.492], [9.506, 1.745, 21.293], [2.476, 3.343, 25.042], [0.769, 0.85, 21.871], [5.606, 8.792, 19.368], [2.281, 2.27, 21.382], [5.977, 4.808, 23.649], [5.977, 7.334, 23.455], [4.1, 4.816, 20.113], [8.937, 8.335, 19.379], [7.69, 8.637, 21.631], [7.199, 8.665, 16.803], [7.727, 0.676, 23.94], [0.725, 5.928, 23.937], [4.25, 8.865, 21.537], [7.544, 3.823, 18.221], [7.726, 2.049, 25.409], [0.727, 0.678, 23.94], [9.437, 5.772, 19.948], [7.728, 5.925, 23.938], [9.479, 7.334, 23.455], [5.976, 8.591, 25.037], [2.477, 10.062, 23.65], [4.059, 7.982, 16.759], [8.906, 6.322, 17.052], [6.034, 2.108, 17.981], [3.616, 7.228, 14.889], [8.167, 3.164, 20.861], [4.542, 4.491, 16.647], [5.266, 7.354, 13.777], [5.43, 1.777, 12.658], [-0.035, 3.199, 17.637], [5.913, 4.058, 20.6], [6.072, 5.518, 13.621], [4.06, 5.872, 18.115], [0.736, 8.466, 17.898], [7.652, 6.118, 21.75], [9.836, 4.532, 15.349], [10.408, 4.012, 11.02], [7.709, 5.968, 12.581], [7.475, 4.281, 14.563], [2.28, 3.552, 19.512], [7.637, 4.909, 20.024], [6.208, 5.85, 16.596], [2.73, 2.098, 18.058], [0.705, 8.684, 20.927], [1.025, 9.949, 19.315], [0.772, 6.213, 21.791], [7.601, 10.484, 15.82], [0.949, 4.602, 16.488], [4.27, 5.223, 14.816], [4.018, 10.066, 12.961], [9.81, 1.356, 17.342], [7.904, 4.744, 16.466], [9.26, 3.132, 14.009], [1.29, 0.747, 17.551], [4.299, 6.289, 21.665], [5.996, 1.18, 19.771], [0.657, 3.022, 13.41]]}, "run_times": ["melt and quench of 2 cells with the learned potential PET-MAD, 64 runs (180 atoms): 2,368 to 6,278 s each on 4 vCPUs (AMD EPYC, Intel Xeon).", "r²SCAN relaxation, 126 runs (180 atoms): 95 to 953 s each on 16 vCPUs (AMD EPYC, Intel Xeon).", "HSE06 single point, 4 runs (180 atoms): 495 to 912 s each on 16 vCPUs (AMD EPYC, Intel Xeon)."]}